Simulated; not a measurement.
{"formula": "Cs2NaErCl6", "space_group": "Fm-3m", "property": "point defect", "of": {"defect": "O on Cl's site"}, "method": {"name": "HSE06 supercell at one k-point, with the atoms held where r²SCAN+rVV10 left them after a search in PBEsol, and corrected for its size", "program": "VASP 6.6.1, with our DFT code for the band gap and the permittivities, and pydefect 0.10.1 for the correction"}, "notes": ["Charges from +3 to −1 were calculated, in a supercell of 50 atoms whose images lie 10.6 Å apart. There, at one mean-value k-point, away from Γ, VASP relaxed 18 defect structures with PBEsol, and then, with r²SCAN+rVV10, the best at each charge that the defect held. A relaxation stops, often at its first step in the second functional, once it is predicted to gain under 4 meV more in the first or 8 meV in the second, and that gain is counted. One that runs out of steps may have up to 50 meV left. The size correction (after Kumagai and Oba) uses a static permittivity of 7.1.", "The remaining notes are on the crystal's structure and ground state.", "Er is calculated as trivalent, with its 4f electrons held in the core, so their moment and levels are left out. Its PAW file is pslibrary's, regenerated with an added f projector that was set by agreement with VASP.", "The gap in r²SCAN+rVV10 is usually too narrow, but the 4f levels that are left out, above all Pr's and Tb's, can really lie inside a wide gap, and make the real one narrower still."], "caution": "Some of these results are doubtful; see the notes after them.", "values": {"host_band_gap_eV": 6.71, "stable_charges": [1, 0, -1], "transition_levels": [{"charges": "+1/0", "above_valence_band_eV": 1.92, "below_conduction_band_eV": 4.8}, {"charges": "0/-1", "above_valence_band_eV": 2.49, "below_conduction_band_eV": 4.23}]}, "structure": {"cell": {"a": 10.59}, "sites": [["Cs", "8c", 0.25, 0.25, 0.25], ["Na", "4a", 0, 0, 0], ["Er", "4b", 0.5, 0.5, 0.5], ["Cl", "24e", 0.2555, 0, 0]], "relaxed_in": "r²SCAN+rVV10", "starting_structure": "a calculated one from the Materials Project"}, "ground_state": {"method": "r²SCAN+rVV10", "program": "our DFT code", "energy_above_hull_meV_per_atom": 0, "magnetic_order_without_4f_moments": "none"}, "notes_on_the_results": {"notes": ["VASP then ran HSE06 on four of the defect's structures and on the perfect cell, with the atoms held. Those are the states that were stable in r²SCAN or might become so, and the hybrid hasn't tested any other charge. The valence-band top is the perfect cell's highest level, moved by r²SCAN's step from its k-point to the true top, and the gap of 6.7 eV is HSE06's by our DFT code. The 4f electrons of Er are held in the core, so any band edge, level or trapping that they would bring is left out.", "As the Fermi level rises through the gap, the defect's charge goes from +1 to 0, then −1. (+1/0) lies 1.92 eV above the valence-band top and 4.80 eV below the conduction-band bottom. (0/−1) lies 2.49 eV above the valence-band top and 4.23 eV below the conduction-band bottom.", "Counting from the valence-band top, the study from r²SCAN+rVV10's energies, in the same gap, has (+1/0) at 1.71 eV; (0/−1) at 2.38 eV.", "At a charge of −1, it has 1 Er at 1.96 Å and 1 Na at 2.20 Å, where Cl had 1 Er at 2.59 Å and 1 Na at 2.71 Å, and lies 0.5 Å off the site, and one Na atom has moved 0.8 Å towards the defect's site. At a charge of 0, with one unpaired electron and 93% of the atoms' spin on one O, it has 1 Er at 2.19 Å and 1 Na at 2.38 Å, where Cl had 1 Er at 2.59 Å and 1 Na at 2.71 Å, and lies 0.4 Å off the site. At a charge of +1, it has 1 Cl at 1.70 Å and 1 Er at 2.16 Å, where Cl had 1 Er at 2.59 Å and 1 Na at 2.71 Å (of which 1 Na is now 4.59 Å away), and lies 2.3 Å off the site, and one Cl atom has moved 0.9 Å towards the defect's site.", "At a charge of +2, HSE06 leaves a force of 1.4 eV/Å, net of any in the perfect cell, on an atom of a localised state that misses being stable by 0.35 eV, so that state might gain up to some tenths of an eV by relaxing.", "At a charge of +1 it has moved so far that it is really an interstitial beside a vacancy. Only the nearest neighbours are listed, so longer bonds may be left out.", "HSE06 often makes so wide a gap too narrow, by a few tenths of an eV or, in the widest, by over 2 eV, so levels may lie further from one edge or both than is given, and one just inside the true gap may be missed."], "on_the_method": {"known_error": "Only two deep acceptors' levels were checked, which were 0.06 and 0.13 eV deeper than measured."}}, "run_times": {"this_property": ["Our DFT code, r²SCAN single point, 2 runs (10 atoms): 7 s (3×3×3 k-mesh) and 7 s (5×5×5 k-mesh) on 4 vCPUs (AMD EPYC).", "Our DFT code, r²SCAN single point with band energies, 3 runs (10 atoms): from 7 s (3×3×3 k-mesh, bands at 2 k-points) to 10 s (3×3×3 k-mesh, bands at 20 k-points) on 4 vCPUs (AMD EPYC), summing to 26 s.", "Our DFT code, HSE06 single point (10 atoms, 16 k-points): 16 s on 16 vCPUs (AMD EPYC).", "Our DFT code, r²SCAN DFPT Γ-point phonons, permittivity and Born charges with their ground state (10 atoms, 3×3×3 k-mesh, 4×4×4 k-mesh for the field's response in a reduced basis, 10×10×10 k-mesh for the sum of the electric susceptibility): 4.0 min on 4 vCPUs (AMD EPYC).", "pydefect, finite-size charge corrections, 21 runs: 2 to 4 s each on 4 vCPUs, summing to 52 s.", "Its runs, timed or not, include those on the perfect crystal, and the semilocal search for the defect's structures."]}}